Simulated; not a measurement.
{"formula": "Bi2(SO4)3", "space_group": "R-3", "property": "band gap under pressure", "method": {"name": "r²SCAN, from cells of slightly less and more volume with the shape and atoms relaxed, at 0 K", "program": "dft", "known_error": "In our tests of r²SCAN on nine mostly stiff crystals without moments, the gap's dE/d ln V was on average 1.0 eV from the measured one and its dE/dP 7 meV per GPa, though a soft crystal's error per GPa can be many times that."}, "notes": ["The slopes leave out spin–orbit coupling, which can change them.", "The remaining notes are on the crystal's structure and ground state.", "With spin–orbit coupling a gap in r²SCAN is usually too narrow, so it needn't be nearer the real one than the gap without."], "caution": "Some of these results are doubtful; see the notes after them.", "structure": {"cell": {"a": 9.114, "c": 24.011}, "sites": [["Bi", "6c", 0, 0, 0.1417], ["Bi", "6c", 0, 0, 0.3501], ["S", "18f", 0.0068, 0.2849, 0.7489], ["O", "18f", 0.006, 0.787, 0.1949], ["O", "18f", 0.0263, 0.2213, 0.0848], ["O", "18f", 0.0662, 0.4971, 0.0619], ["O", "18f", 0.091, 0.2215, 0.7105]], "relaxed_in": "r²SCAN", "starting_structure": "a calculated one from the Alexandria database"}, "values": {"gap_slope_with_pressure_meV_per_GPa": null, "gap_slope_with_log_volume_eV": null, "least_direct_gap_slope_with_log_volume_eV": null, "hydrostatic_bulk_modulus_GPa": null}, "ground_state": {"method": "r²SCAN", "program": "dft", "energy_above_hull_meV_per_atom": 25, "band_gap_eV": 5.05, "band_gap_with_spin_orbit_eV": 3.77, "magnetic_order": "none"}, "notes_on_the_results": {"notes": ["Under pressure the cell's shape doesn't follow smoothly, so the numbers that follow may be far off, and don't count as results. With 2% less and more volume (steps of 0.02 in ln V), and the shape and atoms relaxed, the pressure changes by +0.51 and −0.49 GPa, which is a bulk modulus of 24.8 GPa. Each 1% of volume changes a by 0.14% and c by 0.73%. The r²SCAN gap changes by −90 meV when squeezed and by −21 meV when stretched. Those make no single slope. The squeezed side alone gives a dE/d ln V of 4.48 eV and the stretched side −1.04, and neither counts as a result. The least direct gap changes by −70 meV when squeezed and by +20 meV when stretched. Those make no single slope. The squeezed side alone gives a dE/d ln V of 3.51 eV and the stretched side 0.99, and neither counts as a result.", "Its elastic constants didn't settle whether the structure is mechanically stable, and these results are for it with its symmetry kept.", "The remaining notes are on the crystal's structure and ground state.", "The crystal lies 25 meV per atom above another structure of this formula, one from the Materials Project in space group C2/c.", "Without spin–orbit coupling, a wide gap in r²SCAN of an oxide of Bi is typically within about 10% of the measured edge of absorption."]}, "run_times": {"this_property": ["r²SCAN relaxation in a fixed cell, 7 runs (34 atoms, 4×4×4 k-mesh): from 24 s (4 steps) to 55 s (11 steps) on 16 vCPUs (AMD EPYC), summing to 4.7 min.", "r²SCAN single point with band energies, 3 runs (34 atoms, 16 k-points, bands at 31 k-points): 13 to 18 s each on 16 vCPUs (AMD EPYC), summing to 44 s.", "Together these used 87 vCPU-minutes."]}}